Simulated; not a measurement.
{"material": "amorphous Al₆₈Ti₂₅Hf₇ oxide", "family": "optical oxide films and glasses", "design": {"base": "Al", "second": "Ti", "second_percent": 25, "third": "Hf", "third_percent": 7, "fourth": null, "fourth_percent": 0}, "nominal_atomic_percent": {"Al": 25.56, "Hf": 2.63, "O": 62.41, "Ti": 9.4}, "method": "One cell of this glass, which learned potentials quenched from the melt and DFT then relaxed. One cell's values scatter about the glass's. Springs kept the hot anions from pairing. So fast a quench leaves more disorder than a real glass has, and the composition may really crystallise or unmix. VASP then calculated the cells in r²SCAN+rVV10 at one k-point, without spin. A cell counts as relaxed if no force is over 0.15 eV/Å. A learned potential proposes how the ions follow a strain or a field, and directions in which it slides are pinned. That can leave one cell's modulus a fifth too high. The moduli are Voigt's averages, an upper bound. Neighbours are counted within 1.32 times the cation's usual distance to its three nearest anions, and their means are over the cations. The mean bond length averages each kind of bond's median. The formation energy is from the elements' crystals and molecules, whose runs had their own cutoff and k-meshes, with no correction. The electrons' responses are plain r²SCAN's. The spectrum is of independent electrons on a finer mesh, with the empty bands raised by HSE06's shift. Tauc's line is fitted where α is 30,000 to 200,000 per cm, and no gap is given where it ends well below the cells' lowest transitions. The index is at 633 nm, from ε∞ in a finite field, with that spectrum's dispersion.", "check_against_measurements": {"summary": "Against measurements on dense films and bulk glasses of oxides and oxynitrides, this method's mean error, and its root-mean-square error in a change, were: density 1% low and 5% (45 cases); Young's modulus 18% low and 21% (29 cases); index 1% high and 3% (34 cases); dielectric constant κ 3% low and 37% (76 cases); Tauc gap 13% low and 23% (31 cases, and 1 with no value). Over amorphous materials of all sorts, they were 1% high and 2% for 50 bond lengths, and 1% high and 13% for 53 coordination numbers. No formation energy or thermal conductivity was compared.", "properties": {"density": {"bar": "met", "least_change_taken_as_resolved": "12%"}, "Young's modulus": {"bar": "missed, with an error in a change of 21% (23% among films), against a bar of 11% and 64% for predicting no change", "least_change_taken_as_resolved": "26%"}, "refractive index": {"bar": "missed, with an error in a change of 4.1% among films, against a bar of 3.5% and 19% for predicting no change", "least_change_taken_as_resolved": "7%"}, "dielectric constant κ": {"bar": "missed, with an error in a change of 37% (45% among films), against a bar of 15% and 90% for predicting no change", "least_change_taken_as_resolved": "57%"}, "Tauc gap": {"bar": "missed, with an error in a change of 23%, against a bar of 9% and 39% for predicting no change", "least_change_taken_as_resolved": "26%"}, "mean bond length": {"bar": "missed, with an error in a change of 2.7% among films, against a bar of 2% and 22% for predicting no change", "least_change_taken_as_resolved": "4%"}, "mean coordination number": {"bar": "missed, with an error in a change of 13% (15% among films), against a bar of 10% and 69% for predicting no change", "least_change_taken_as_resolved": "17%"}}}, "atoms_in_the_cell": {"Al": 26, "Hf": 3, "O": 63, "Ti": 9}, "density_g_per_cm3": 4.078, "youngs_modulus_gpa": 166.3, "mean_coordination": 5.053, "mean_bond_length_angstrom": 1.886, "formation_energy_ev_per_atom": -3.275, "bulk_modulus_gpa": 119.512, "shear_modulus_gpa": 65.571, "failures": [], "structure_from_the_learned_potential": {"cubic_cell_side_angstrom": 10.297, "positions_angstrom": {"Al": [[9.698, 3.998, 3.402], [10.287, 2.305, 5.8], [3.919, 6.37, 2.336], [7.942, 7.544, 9.895], [7.322, 2.576, 4.884], [0.246, 1.314, 2.446], [9.21, 6.645, 3.383], [2.731, 6.686, 8.031], [0.481, 4.443, 8.192], [5.311, 4.49, 3.759], [8.906, 5.222, 0.622], [4.715, 6.791, 9.921], [6.885, 7.166, 7.431], [0.56, 6.563, 6.481], [7.639, 0.283, 8.461], [1.749, 7.679, 3.638], [3.368, 4.364, 10.008], [7.159, 2.576, 2.004], [10.024, 8.551, 8.035], [2.241, 0.65, 4.076], [7.937, 3.279, 9.352], [3.988, 2.389, 2.135], [2.738, 9.835, 7.326], [6.594, 6.987, 1.93], [1.218, 3.162, 0.582], [8.287, 4.817, 6.111]], "Hf": [[2.488, 4.632, 5.184], [5.148, 4.169, 7.298], [5.558, 9.809, 1.153]], "O": [[6.211, 0.344, 9.482], [0.581, 2.753, 7.477], [6.217, 3.923, 5.181], [1.467, 6.425, 4.933], [3.837, 3.116, 8.864], [5.126, 7.652, 1.183], [7.372, 6.128, 0.564], [8.598, 3.026, 5.98], [9.509, 0.073, 1.96], [0.989, 1.635, 9.982], [6.105, 9.362, 3.076], [10.077, 8.199, 6.241], [1.129, 9.832, 8.029], [0.693, 3.672, 4.716], [1.739, 9.31, 4.403], [3.661, 1.681, 3.759], [9.656, 5.346, 2.233], [2.856, 3.31, 1.16], [4.221, 5.462, 0.765], [2.988, 7.377, 9.664], [5.563, 3.175, 2.555], [6.26, 7.749, 5.837], [3.187, 8.102, 6.953], [4.249, 5.862, 5.908], [9.732, 5.313, 6.958], [3.551, 9.408, 1.353], [0.174, 2.998, 1.996], [4.439, 1.334, 0.752], [7.041, 0.875, 1.764], [9.931, 0.622, 6.383], [9.353, 4.379, 9.36], [8.545, 1.81, 8.643], [1.921, 0.855, 2.159], [4.709, 9.716, 5.529], [7.896, 3.551, 0.797], [6.334, 3.412, 8.741], [1.888, 5.291, 7.149], [3.623, 7.537, 3.806], [2.075, 6.904, 1.969], [7.219, 9.972, 6.868], [1.546, 4.54, 9.734], [0.921, 7.197, 8.253], [9.719, 6.929, 0.189], [3.468, 0.21, 8.846], [9.182, 9.838, 8.919], [1.126, 9.097, 0.363], [2.692, 0.765, 6.001], [6.929, 5.428, 7.087], [8.44, 7.574, 8.185], [3.753, 3.274, 5.959], [8.8, 5.35, 4.507], [6.258, 1.232, 4.815], [8.392, 9.8, 4.372], [6.059, 7.477, 8.955], [10.273, 7.985, 3.576], [7.886, 7.592, 2.899], [7.41, 8.781, 0.748], [0.488, 1.231, 4.225], [4.154, 5.572, 8.539], [5.678, 5.997, 3.029], [3.54, 4.775, 3.478], [5.245, 1.724, 7.211], [8.251, 2.849, 3.4]], "Ti": [[8.031, 9.544, 2.458], [4.781, 1.532, 9.019], [2.464, 0.079, 0.474], [1.276, 7.359, 0.293], [10.13, 9.586, 5.0], [4.385, 7.651, 5.469], [0.081, 1.082, 8.43], [6.598, 9.657, 5.233], [4.443, 1.408, 5.589]]}}, "structure_relaxed_by_dft": {"cubic_cell_side_angstrom": 10.29, "positions_angstrom": {"Al": [[9.687, 3.992, 3.395], [10.274, 2.303, 5.803], [3.919, 6.369, 2.33], [7.922, 7.535, 9.884], [7.305, 2.579, 4.889], [0.238, 1.31, 2.44], [9.199, 6.639, 3.389], [2.741, 6.687, 8.034], [0.486, 4.444, 8.189], [5.294, 4.495, 3.769], [8.893, 5.22, 0.619], [4.716, 6.791, 9.922], [6.876, 7.161, 7.424], [0.578, 6.568, 6.479], [7.635, 0.281, 8.453], [1.758, 7.672, 3.623], [3.372, 4.366, 9.999], [7.153, 2.575, 2.007], [10.023, 8.538, 8.046], [2.245, 0.653, 4.053], [7.937, 3.272, 9.349], [3.998, 2.402, 2.126], [2.743, 9.829, 7.325], [6.582, 6.989, 1.932], [1.223, 3.152, 0.574], [8.298, 4.819, 6.122]], "Hf": [[2.472, 4.623, 5.18], [5.144, 4.161, 7.288], [5.554, 9.818, 1.14]], "O": [[6.209, 0.325, 9.471], [0.587, 2.762, 7.469], [6.177, 3.902, 5.191], [1.472, 6.425, 4.925], [3.835, 3.118, 8.853], [5.107, 7.656, 1.195], [7.358, 6.125, 0.57], [8.583, 3.027, 5.986], [9.493, 0.072, 1.958], [1.007, 1.63, 9.961], [6.105, 9.36, 3.085], [10.102, 8.205, 6.251], [1.139, 9.809, 8.047], [0.683, 3.664, 4.711], [1.749, 9.305, 4.379], [3.66, 1.684, 3.742], [9.646, 5.349, 2.231], [2.859, 3.31, 1.153], [4.227, 5.458, 0.766], [2.993, 7.38, 9.665], [5.566, 3.185, 2.563], [6.252, 7.745, 5.836], [3.183, 8.095, 6.949], [4.252, 5.855, 5.899], [9.74, 5.319, 6.958], [3.545, 9.44, 1.318], [0.178, 2.994, 1.992], [4.484, 1.37, 0.744], [7.034, 0.874, 1.767], [9.941, 0.625, 6.4], [9.347, 4.378, 9.353], [8.547, 1.803, 8.645], [1.905, 0.839, 2.149], [4.698, 9.705, 5.505], [7.889, 3.552, 0.8], [6.335, 3.394, 8.73], [1.9, 5.298, 7.142], [3.625, 7.53, 3.794], [2.075, 6.899, 1.961], [7.218, 9.969, 6.862], [1.548, 4.542, 9.726], [0.925, 7.182, 8.276], [9.699, 6.926, 0.179], [3.468, 0.213, 8.842], [9.178, 9.829, 8.915], [1.089, 9.071, 0.37], [2.688, 0.762, 5.993], [6.929, 5.423, 7.08], [8.43, 7.577, 8.174], [3.732, 3.271, 5.965], [8.792, 5.342, 4.509], [6.252, 1.226, 4.82], [8.397, 9.774, 4.378], [6.06, 7.471, 8.956], [10.268, 7.98, 3.582], [7.874, 7.584, 2.909], [7.394, 8.765, 0.758], [0.479, 1.216, 4.225], [4.156, 5.569, 8.537], [5.674, 5.996, 3.035], [3.528, 4.775, 3.477], [5.229, 1.717, 7.208], [8.243, 2.844, 3.406]], "Ti": [[8.014, 9.534, 2.457], [4.782, 1.543, 9.03], [2.408, 0.063, 0.432], [1.265, 7.332, 0.276], [10.144, 9.566, 4.975], [4.38, 7.646, 5.459], [0.077, 1.07, 8.394], [6.597, 9.647, 5.223], [4.435, 1.414, 5.588]]}}, "run_times": ["melt and quench on the learned potential PET-MAD-S 1.6 (with VASP's single points, to correct its pressure), 6 runs (101 to 104 atoms): 6,626 to 7,128 s each on 4 vCPUs (AMD EPYC).", "r²SCAN+rVV10 relaxation in VASP, 6 runs (101 to 104 atoms): 387 to 1,694 s each on 16 vCPUs (AMD EPYC).", "r²SCAN response to a field in VASP, 4 runs (101 to 104 atoms): 591 to 1,176 s each on 16 vCPUs (AMD EPYC, Intel Xeon).", "r²SCAN+rVV10 force constants in VASP, 4 runs (101 to 104 atoms): 443 to 758 s each on 16 vCPUs (AMD EPYC, Intel Xeon).", "r²SCAN+rVV10 elastic constants in VASP, 6 runs (101 to 104 atoms): 734 to 1,424 s each on 16 vCPUs (AMD EPYC, Intel Xeon).", "HSE06 levels in VASP, 4 runs (101 to 104 atoms): 191 to 218 s each on 16 vCPUs (AMD EPYC).", "r²SCAN optical spectrum in VASP, 4 runs (101 to 104 atoms): 440 to 710 s each on 16 vCPUs (AMD EPYC, Intel Xeon)."]}